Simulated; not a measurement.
{"formula": "Y3In5", "space_group": "Cmcm", "property": "surface energy and work function", "of": {"face": "(1 1 0)", "termination": "In, with Y at 0.74 Å beneath it as cut"}, "method": {"name": "r²SCAN on a slab", "program": "dft", "known_error": "In our r²SCAN tests, work functions were 0.2 eV too low on average and up to 0.7 (37 faces of 16 crystals), and five elements' mean surface energies within 21% of measurement; compounds' are untested."}, "notes": ["The surface stress is rough: in our test on one face of a metal, it went from 0.8 to 1.9 N/m with the mesh and the thickness.", "The cut parts a slightly buckled plane of atoms, and a face that ends in the whole plane can have very different values.", "The cut breaks 21.2 Y–In (3.31 to 3.50 Å) and 12.1 In–In (3.00 to 3.22 Å) bonds per nm², for the two new faces together.", "The slab is bare and stoichiometric. A learned potential (PET-OMat) chose its cut and starting positions, from which r²SCAN relaxed it. A reconstruction may have been missed, and no other thickness was tried."], "structure": {"cell": {"a": 9.879, "b": 8.059, "c": 10.364}, "sites": [["Y", "4c", 0, 0.1259, 0.25], ["Y", "8e", 0.2969, 0, 0], ["In", "4c", 0, 0.5097, 0.25], ["In", "8f", 0, 0.1904, 0.5467], ["In", "8g", 0.2156, 0.7918, 0.25]], "relaxed_in": "r²SCAN", "starting_structure": "a calculated one from the Materials Project", "slab": {"atoms": 32, "thickness_A": 12.5, "surface_cell": {"a": 6.37, "b": 10.36, "gamma": 90.0}}}, "values": {"surface_energy_J_per_m2": 0.97, "work_function_eV": 3.97, "tensile_surface_stress_averaged_over_directions_N_per_m": 1.2, "outer_atoms_move_out_from_slab_middle_A": {"In": -0.13}}, "ground_state": {"method": "r²SCAN", "program": "dft", "energy_above_hull_meV_per_atom": 0, "magnetic_order": "none"}, "notes_on_the_results": {"notes": ["Another cut of this face gives 0.96 J/m²."]}, "run_times": {"this_property": ["The learned potential PET-OMat, first guess at the structure, which DFT may not use (16 atoms): 10 s on 4 vCPUs (AMD EPYC).", "The learned potential PET-OMat, screening and relaxations of candidate slabs, 3 runs (at most 112 atoms): from 36 s (1 face) to 7.3 min (13 faces) on 16 vCPUs, summing to 8.8 min.", "r²SCAN relaxation in a fixed cell, 5 runs (cell with vacuum): from 22 s (16 atoms, 36 k-points, 5 steps) to 82 s (32 atoms, 24 k-points, 6 steps) on 16 vCPUs (AMD EPYC), summing to 3.9 min.", "r²SCAN single point, 8 runs: from 23 s (16 atoms, 81 k-points, cell with vacuum) to 64 s (16 atoms, 585 k-points) on 16 vCPUs (AMD EPYC), summing to 5.9 min.", "Together these used 5.0 vCPU-hours.", "These runs were for 5 cuts of its faces together."]}}